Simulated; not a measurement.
{"formula": "AgGaSeS", "space_group": "I2_12_12_1", "property": "phonon spectrum", "method": {"name": "harmonic phonons by finite displacements in r²SCAN", "program": "The DFT code for the forces and phonopy 4.13 for the interpolation, with our own scripts for the force constants and sums", "known_error": "In our tests of r²SCAN on insulators without moments, the highest optical frequency at Γ, without any longitudinal shift, was typically 1.3% from the measured one (91 crystals) and the entropy at 298 K 1.2% (62), with nine in ten within about 6 and 4%, but one soft polar mode was 30% too low."}, "notes": ["The force constants are from frozen waves at 5 distinct wavevectors, on a superlattice that is at least 11 Å across.", "The LO–TO splitting is from Born charges and ε∞ found by perturbation theory with r²SCAN.", "The optical frequencies at Γ are without the shift of the longitudinal modes.", "The sums over the modes are given whether or not the crystal survives to each temperature, and leave out anharmonicity and thermal expansion.", "An instability between the calculated wavevectors could be missed, as could a weak one to a uniform strain.", "The Debye temperature is that of a Debye spectrum with the same mean frequency, and can lie far from the usual one, which rests on the sound waves.", "The dispersion's lines are in the reciprocal axes of the conventional cell, and run from Γ up to the wave that doubles the primitive cell. A point with * is interpolated, which is least sure for the lowest branches, and can make a real mode imaginary. At ζ = 0 the longitudinal modes have their shift for that direction.", "Wavevectors q are in the reciprocal axes of the conventional cell.", "The remaining notes are on the crystal's structure and ground state.", "r²SCAN puts Cu's and Ag's filled d levels too high, so such a compound's gap is typically 0.6 to 1.1 eV too narrow, and can close."], "structure": {"cell": {"a": 5.767, "b": 5.989, "c": 10.694}, "sites": [["Ag", "4c", 0, 0.25, 0.1056], ["Ga", "4c", 0, 0.25, 0.6229], ["Se", "4a", 0.2736, 0, 0.25], ["S", "4b", 0.25, 0.5467, 0]], "relaxed_in": "r²SCAN", "starting_structure": "a calculated one from the Open Quantum Materials Database"}, "values": {"has_imaginary_modes": false, "highest_frequency_cm-1": 365, "optical_frequencies_at_gamma_cm-1": [15, 39, 55, 58, 87, 88, 131, 152, 152, 156, 160, 212, 214, 214, 233, 248, 248, 306, 314, 339, 343], "highest_longitudinal_frequency_at_gamma_cm-1": 365, "frequencies_at_zone_boundary_cm-1": {"q = (0, 0, 1)": [25, 36, 43, 46, 52, 55, 72, 83, 118, 121, 127, 148, 156, 164, 189, 209, 234, 247, 250, 259, 302, 324, 339, 362], "q = (0, 1/2, 1/2)": [29, 34, 48, 49, 56, 67, 75, 90, 108, 117, 138, 147, 155, 159, 191, 212, 223, 228, 260, 262, 306, 325, 345, 346], "q = (1/2, 0, 1/2)": [29, 37, 41, 51, 63, 65, 80, 84, 111, 118, 138, 144, 151, 161, 198, 209, 218, 235, 253, 266, 308, 311, 346, 356], "q = (1/2, 1/2, 0)": [32, 33, 42, 43, 49, 51, 79, 82, 112, 123, 143, 150, 153, 162, 205, 209, 223, 239, 251, 253, 308, 316, 344, 350]}, "dispersion_cm-1": {"(ζ, 0, 0)": {"ζ = 0": [0, 0, 0, 15, 39, 55, 58, 88, 89, 134, 152, 152, 156, 160, 214, 214, 217, 233, 248, 258, 306, 314, 343, 365], "ζ = 1/4*": [18, 28, 33, 39, 49, 62, 64, 87, 88, 132, 141, 150, 156, 159, 209, 214, 218, 230, 251, 261, 308, 312, 345, 362], "ζ = 1/2*": [31, 36, 43, 49, 65, 67, 74, 89, 99, 130, 132, 140, 156, 161, 199, 209, 217, 235, 252, 266, 306, 314, 347, 356], "ζ = 3/4*": [32, 37, 47, 47, 54, 62, 75, 87, 115, 122, 129, 143, 158, 162, 192, 207, 224, 244, 250, 265, 302, 321, 344, 358], "ζ = 1": [25, 36, 43, 46, 52, 55, 72, 83, 118, 121, 127, 148, 156, 164, 189, 209, 234, 247, 250, 259, 302, 324, 339, 362]}, "(0, ζ, 0)": {"ζ = 0": [0, 0, 0, 15, 39, 55, 58, 87, 88, 131, 152, 155, 157, 160, 212, 214, 214, 233, 248, 264, 306, 332, 339, 343], "ζ = 1/4*": [24, 25, 30, 45, 53, 58, 64, 83, 86, 125, 145, 154, 156, 163, 200, 216, 221, 224, 257, 263, 306, 331, 340, 343], "ζ = 1/2*": [35, 36, 44, 51, 56, 66, 76, 87, 103, 118, 134, 154, 154, 160, 191, 209, 226, 228, 260, 262, 305, 329, 342, 346], "ζ = 3/4*": [31, 44, 46, 49, 51, 53, 77, 85, 119, 122, 126, 150, 157, 158, 191, 203, 232, 241, 255, 259, 302, 327, 341, 356], "ζ = 1": [25, 36, 43, 46, 52, 55, 72, 83, 118, 121, 127, 148, 156, 164, 189, 209, 234, 247, 250, 259, 302, 324, 339, 362]}, "(0, 0, ζ)": {"ζ = 0": [0, 0, 0, 15, 39, 55, 58, 87, 88, 131, 152, 156, 159, 160, 212, 214, 226, 239, 248, 248, 306, 314, 339, 364], "ζ = 1/4*": [6, 12, 23, 29, 40, 54, 60, 84, 89, 130, 151, 157, 158, 159, 208, 212, 229, 241, 247, 250, 306, 315, 339, 364], "ζ = 1/2*": [16, 23, 36, 42, 44, 54, 73, 79, 88, 129, 150, 150, 158, 161, 199, 210, 231, 245, 247, 254, 304, 319, 339, 363], "ζ = 3/4*": [23, 32, 44, 45, 49, 53, 75, 85, 97, 127, 137, 149, 157, 164, 191, 209, 233, 247, 249, 258, 302, 323, 339, 362], "ζ = 1": [25, 36, 43, 46, 52, 55, 72, 83, 118, 121, 127, 148, 156, 164, 189, 209, 234, 247, 250, 259, 302, 324, 339, 362]}}, "density_of_states": {"bin_width_cm-1": 20, "percent_of_modes": [0, 9, 13, 6, 6, 3, 5, 13, 1, 2, 8, 6, 7, 2, 0, 7, 2, 8, 0]}, "mean_frequency_cm-1": 165, "mean_frequency_by_element_cm-1": {"Ag": 70, "Ga": 176, "Se": 156, "S": 257}, "debye_temperature_of_the_mean_frequency_K": 316, "widest_gap_cm-1": 34, "branch_groups": [{"branches": 14, "range_cm-1": [0, 164], "kinetic_energy_percent": {"Ag": 41, "Se": 28, "Ga": 24}}, {"branches": 6, "range_cm-1": [189, 267], "kinetic_energy_percent": {"Se": 34, "S": 32, "Ga": 31}}, {"branches": 2, "range_cm-1": [301, 332], "kinetic_energy_percent": {"S": 75, "Ga": 23}}, {"branches": 2, "range_cm-1": [339, 365], "kinetic_energy_percent": {"S": 82, "Ga": 18}}], "zero_point_energy_meV_per_atom": 30.6, "vibrational_free_energy_meV_per_atom": {"50 K": 29, "100 K": 23, "200 K": 0, "298 K": -34, "600 K": -182, "1000 K": -437}, "vibrational_entropy_J_per_K_mol_atoms": {"50 K": 7.0, "100 K": 15.7, "200 K": 28.8, "298 K": 37.8, "600 K": 54.6, "1000 K": 67.2}, "isochoric_heat_capacity_J_per_K_mol_atoms": {"50 K": 9.2, "100 K": 15.9, "200 K": 21.6, "298 K": 23.3, "600 K": 24.5, "1000 K": 24.8}, "isochoric_specific_heat_at_298_K_J_per_g_K": 0.323, "mean_on_site_force_constant_N_per_m": {"Ag": 45, "Ga": 162, "Se": 137, "S": 140}, "rms_displacement_along_one_axis_at_298_K_Å": {"Ag": 0.183, "Ga": 0.111, "Se": 0.123, "S": 0.119}, "rms_displacement_along_one_axis_at_0_K_Å": {"Ag": 0.056, "Ga": 0.045, "Se": 0.045, "S": 0.053}, "rms_displacement_by_axis_at_298_K_Å": {"Ag": {"a": 0.205, "b": 0.158, "c": 0.184}, "Ga": {"a": 0.112, "b": 0.111, "c": 0.111}, "Se": {"a": 0.114, "b": 0.122, "c": 0.134}, "S": {"a": 0.115, "b": 0.115, "c": 0.127}}}, "ground_state": {"method": "r²SCAN", "program": "dft", "energy_above_hull_meV_per_atom": 4, "magnetic_order": "none"}, "notes_on_the_results": {"notes": ["The zone's boundary is listed only where a wave doubles the cell. The softest mode there has 75% of its kinetic energy on Ag and 22% on Se. Ag moves furthest.", "The remaining notes are on the crystal's structure and ground state.", "An estimate puts this formula's other structure higher. It rests on a stored DFT result in the DFT code's r²SCAN+rVV10, shifted by a fit to the scale of the DFT code's r²SCAN. Only the shift depends on a structure that a learned potential relaxed."]}, "run_times": {"this_property": ["r²SCAN single point, 15 runs (8 atoms, 128 k-points): 17 to 29 s each on 4 vCPUs (AMD EPYC), summing to 6.0 min.", "r²SCAN single point, 44 runs (16 atoms, 64 k-points): 13 to 28 s each on 16 vCPUs (AMD EPYC), summing to 13 min.", "r²SCAN DFPT permittivity and Born charges with their ground state (8 atoms, 128 k-points, 432-point k-mesh for the density and further k-points of its own for the field's response): 60 s on 16 vCPUs (AMD EPYC).", "phonopy, phonon spectrum and thermal properties from given force constants (8 atoms): 3 s on 4 vCPUs (AMD EPYC).", "phonopy, phonon density of states from given force constants (8 atoms): 2 s on 4 vCPUs (AMD EPYC).", "phonopy, phonon dispersion from given force constants (8 atoms): 2 s on 4 vCPUs (AMD EPYC).", "Together these used 4.2 vCPU-hours."]}}